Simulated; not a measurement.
{"formula": "Ag15InGa4", "space_group": "P4/mmm", "property": "plasma frequency and Fermi velocity", "method": {"name": "r²SCAN", "program": "The DFT code and BoltzTraP2 26.3.1", "known_error": "In our tests on 28 metals, its plasma frequencies missed the measured ones by 13% in the median and were mostly too high, most of all in the magnets Fe and FeSn, at 1.7 and 2.6 times the measured."}, "notes": ["BoltzTraP2 interpolated the bands from 15570 irreducible k-points. The sums over the Fermi surface are at 300 K, without spin–orbit coupling. The plasma frequency is Drude's, unscreened. All electrons are taken to have one mean free path λ, which isn't calculated. Correlations that make electrons heavier are left out."], "structure": {"cell": {"a": 4.096, "c": 20.533}, "sites": [["Ag", "1a", 0, 0, 0], ["Ag", "2e", 0, 0.5, 0.5], ["Ag", "2g", 0, 0, 0.2042], ["Ag", "2g", 0, 0, 0.4013], ["Ag", "4i", 0, 0.5, 0.1054], ["Ag", "4i", 0, 0.5, 0.3027], ["In", "1c", 0.5, 0.5, 0], ["Ga", "2h", 0.5, 0.5, 0.2038], ["Ga", "2h", 0.5, 0.5, 0.4015]], "relaxed_in": "r²SCAN", "starting_structure": "a calculated one from the Alexandria database"}, "values": {"plasma_frequency_eV": 7.63, "rms_fermi_velocity_1e5_m_per_s": 11.3, "resistivity_times_mean_free_path_1e-16_ohm_m2": 9.94, "lowest_plasma_frequency_eV": 7.29, "highest_plasma_frequency_eV": 7.8, "resistivity_times_mean_free_path_along_best_axis_1e-16_ohm_m2": 9.51, "resistivity_times_mean_free_path_along_worst_axis_1e-16_ohm_m2": 10.9}, "ground_state": {"method": "r²SCAN", "program": "dft", "energy_above_hull_meV_per_atom": 36, "magnetic_order": "none"}, "notes_on_the_results": {"notes": ["The plasma frequency is 7.80 eV in the ab plane and 7.29 along c, with a root mean square of 7.63. On their own k-mesh, these sums have 0.30 states per eV and atom at the Fermi level.", "The resistivity times λ is 9.51 × 10⁻¹⁶ Ω m² in the ab plane and 10.9 along c, with a harmonic mean of 9.94."]}, "run_times": {"this_property": ["r²SCAN single point with band energies, 71 runs (20 atoms, 128 k-points): from 20 s (bands at 40 k-points) to 3.1 min (bands at 320 k-points) on 16 vCPUs (Intel Xeon), summing to 89 min.", "BoltzTraP2, band interpolation and Boltzmann transport, 6 runs (20 atoms, 13 bands): from 14 s (40 irreducible k-points) to 2.5 min (2,760 irreducible k-points) on 4 vCPUs (AMD EPYC), summing to 4.8 min.", "BoltzTraP2, band interpolation and Boltzmann transport, 2 runs (20 atoms, 13 bands): 6.8 min (7,623 irreducible k-points) and 21 min (15,570 irreducible k-points) on 32 vCPUs (AMD EPYC).", "Together these used 39 vCPU-hours."]}}